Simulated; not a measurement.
{"formula": "Sr2Mn2OSe2F2", "space_group": "I4/mmm", "property": "dielectric response", "method": {"name": "r²SCAN finite displacements for the vibrations and the Born charges, by forces and Berry phases, and HSE06 perturbation theory for the electronic permittivity, at 0 K, in its magnetic order", "program": "dft", "known_error": "In our tests of this method on magnetic insulators in which HSE06 gave a value, most of them with a U, the electronic permittivity was typically 5% from the measured one (12 crystals, whose mean errors reached 10%), and the static one typically 7% (15, many measured at room temperature, whose mean errors reached 21%)."}, "notes": ["The indices and the reflectance, at normal incidence, hold well below the gap and above the vibrations, and the polarisability is by Clausius and Mossotti's relation. A single permittivity is a mean over directions, and the single index and the reflectance follow from the mean electronic permittivity. The principal indices are listed lowest first, and the birefringence is their spread.", "Tensors have x along a and y in the plane of a and b, and a Born tensor is that of the atom at its site's listed position, with a row for each direction of the field.", "The listed frequencies are harmonic, at Γ and transverse, with each degenerate set given once. Stability away from Γ wasn't calculated.", "The remaining notes are on the crystal's structure and ground state.", "r²SCAN can choose the wrong magnetic order, or give one to a crystal that really has none."], "caution": "Some of these results are doubtful; see the notes after them.", "values": {"static_permittivity": 19.0, "electronic_permittivity": 4.6, "ionic_permittivity": 14.4, "refractive_index": 2.14, "principal_refractive_indices": [1.994, 2.216, 2.216], "birefringence": 0.222, "reflectance_below_the_gap": 0.132, "electronic_polarisability_Å3_per_formula_unit": 21.0, "static_permittivity_tensor": [[18.2, 0, 0], [0, 18.2, 0], [0, 0, 20.8]], "electronic_permittivity_tensor": [[4.91, 0, 0], [0, 4.91, 0], [0, 0, 3.98]], "born_charges_e": [{"site": "Sr", "mean": 2.76, "tensor": [[2.56, 0, 0], [0, 2.56, 0], [0, 0, 3.17]]}, {"site": "Mn", "mean": 2.42, "tensor": [[2.98, 0, 0], [0, 2.97, 0], [0, 0, 1.31]]}, {"site": "O", "mean": -2.61, "tensor": [[-3.42, 0, 0], [0, -3.42, 0], [0, 0, -1.0]]}, {"site": "Se", "mean": -2.23, "tensor": [[-2.48, 0, 0], [0, -2.48, 0], [0, 0, -1.72]]}, {"site": "F", "mean": -1.65, "tensor": [[-1.35, 0, 0], [0, -1.35, 0], [0, 0, -2.26]]}], "infrared_active_frequencies_cm-1": [64, 73, 119, 155, 174, 224, 228, 321, 433], "permittivity_that_each_adds": [3.65, 0.8, 5.87, 1.04, 0.11, 0.71, 1.19, 0.21, 0.87], "other_optical_frequencies_cm-1": [73, 96, 130, 148, 185, 232, 291], "highest_polar_longitudinal_frequency_cm-1": 500}, "structure": {"cell": {"a": 4.128, "c": 18.972}, "sites": [["Sr", "4e", 0, 0, 0.1767], ["Mn", "4c", 0, 0.5, 0], ["O", "2a", 0, 0, 0], ["Se", "4e", 0, 0, 0.4002], ["F", "4d", 0, 0.5, 0.25]], "relaxed_in": "r²SCAN", "starting_structure": "a calculated one from the Materials Cloud three-dimensional crystals database, as copied in the data set Massive Atomic Diversity"}, "ground_state": {"method": "r²SCAN", "program": "dft", "energy_above_hull_meV_per_atom": 0, "magnetic_order": "antiferromagnetic"}, "notes_on_the_results": {"notes": ["Perturbation theory here doesn't take r²SCAN with spin, so the electronic permittivity is HSE06's, on the same structure. The field's k-mesh was a little too coarse. So HSE06's response is corrected by half of the change that PBEsol+U shows from that mesh to a converged one, since HSE06's electronic permittivity changed by about that share in our tests. Uncorrected, the mean electronic permittivity is 4.53.", "Of the 14.4 that the ions add to the mean permittivity, 5.87 comes from the vibration at 119 cm⁻¹ (kinetic energy 64% Se, 19% Mn and 14% Sr), 3.65 from that at 64 cm⁻¹ (52% Sr, 20% O, 15% Se and 12% Mn) and 1.19 from that at 228 cm⁻¹ (83% F and 17% Sr). The polar vibrations' mean frequency, weighted by what each adds and taken over inverse squares, is 97 cm⁻¹.", "The lowest optical vibration's kinetic energy is 52% Sr, 20% O, 15% Se and 12% Mn, and the highest one's 87% O and 12% Mn.", "Where the gap without exact exchange is narrow or closed, as it is here, HSE06's electronic permittivity can be far off.", "The structure's symmetry forbids piezoelectricity.", "For comparison, the crystal was relaxed again and calculated wholly in PBEsol, with a U of 3.9 eV on Mn. Its volume there is 0.9% smaller. That gives a mean electronic permittivity of 5.15 and a static one of 27.0, with the lowest vibration at 39 cm⁻¹. That relaxation, and any run in PBEsol with phonons or Berry phases, count in this record's times, but not in its values.", "The remaining notes are on the crystal's structure and ground state.", "Without a U, the gap in r²SCAN of a compound with moments on an open d shell can be several times too narrow."]}, "run_times": {"this_property": ["r²SCAN finite-difference Γ-point phonons with their ground state (9 atoms, 100 k-points, spin-polarised): 3.6 min on 16 vCPUs (AMD EPYC).", "r²SCAN single point with Berry-phase polarisation, 8 runs (9 atoms, 7×7×7 k-mesh, spin-polarised): 1.9 to 2.8 min each on 4 vCPUs (AMD EPYC), summing to 20 min.", "r²SCAN single point with Berry-phase polarisation, 5 runs (9 atoms, 7×7×7 k-mesh, spin-polarised): 75 to 98 s each on 16 vCPUs (AMD EPYC), summing to 7.4 min.", "HSE06 single point (9 atoms, 25 k-points, spin-polarised): 22 s on 16 vCPUs (AMD EPYC).", "HSE06 DFPT permittivity and Born charges with their ground state (9 atoms, 25 k-points, spin-polarised): 14 min on 16 vCPUs (AMD EPYC).", "PBEsol+U single point, 3 runs (9 atoms, spin-polarised): from 11 s (64 k-points) to 22 s (243 k-points) on 4 vCPUs (AMD EPYC), summing to 52 s.", "PBEsol+U single point with band energies, 2 runs (9 atoms, 243 k-points, bands at 94 k-points, spin-polarised): 14 s each on 16 vCPUs (AMD EPYC).", "PBEsol+U single point with band energies, 2 runs (9 atoms, 243 k-points, bands at 34 k-points, spin-polarised): 21 to 22 s each on 4 vCPUs (AMD EPYC).", "PBEsol+U DFPT permittivity and Born charges with their ground state (9 atoms, 25 k-points, spin-polarised): 86 s on 4 vCPUs (AMD EPYC).", "PBEsol+U DFPT permittivity and Born charges with their ground state (9 atoms, 100 k-points, 240-point k-mesh for the field's response in a reduced basis, 400-point k-mesh for the sum of the electric susceptibility, spin-polarised): 6.2 min on 16 vCPUs (Intel Xeon).", "PBEsol+U relaxation (9 atoms, 64 k-points, spin-polarised, 6 steps): 18 s on 4 vCPUs (AMD EPYC).", "PBEsol+U DFPT Γ-point phonons, permittivity and Born charges with their ground state (9 atoms, 100 k-points, 240-point k-mesh for the field's response in a reduced basis, 400-point k-mesh for the sum of the electric susceptibility, spin-polarised): 9.1 min on 16 vCPUs (AMD EPYC).", "Together these used 13 vCPU-hours."]}}